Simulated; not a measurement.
{"formula": "BiInS", "space_group": "Pnma", "property": "refractive index and optical absorption", "method": {"name": "r²SCAN+rVV10 by independent particles, moved to HSE06's gap, without excitons, local fields, phonons or spin–orbit coupling", "program": "dft", "known_error": "In our test on PbTe, whose gap spin–orbit coupling nearly closes, this method falsely made it a solar cell of 28% efficiency."}, "notes": ["If p, d or f levels of Bi form a band edge, spin–orbit coupling mixes them, which can shrink the spread between polarisations.", "The onsets share the error of HSE06's gap. In our tests on 56 compounds of Tl, Pb or Bi, HSE06 without spin–orbit coupling missed the measured gap by 0.5 eV on average, and was usually too wide.", "Coordinates of k are in the reciprocal axes of the conventional cell.", "The remaining notes are on the crystal's structure and ground state.", "The ground state's two gaps alone don't show whether spin–orbit coupling has inverted the bands.", "Without spin–orbit coupling, the gap in r²SCAN+rVV10 of a compound of Pb, Bi or Po can be far wider than the real one, as it is in PbTe and Bi₂Te₃.", "With spin–orbit coupling a gap in r²SCAN+rVV10 is usually too narrow, unless the bands are inverted, so it needn't be nearer the real one than the gap without."], "caution": "Some of these results are doubtful; see the notes after them.", "values": {"refractive_index_at_long_wavelengths": 3.41, "electronic_permittivity": 11.6, "refractive_index_at_589_nm": 4.06, "refractive_index_at_589_nm_by_polarisation": {"along a": 4.24, "along b": 3.9, "along c": 4.03}, "birefringence_at_long_wavelengths": 0.065, "birefringence_at_589_nm": 0.343, "abbe_number": null, "onset_of_direct_absorption_at_1_per_μm_eV": 1.34, "onset_above_band_gap_eV": 0.32, "onset_of_direct_absorption_at_10_per_μm_eV": 1.75, "direct_absorption_at_589_nm_per_μm": 16, "efficiency_of_an_ideal_solar_cell_0.5_μm_thick_by_direct_absorption_percent": 23.1}, "structure": {"cell": {"a": 17.024, "b": 4.121, "c": 4.923}, "sites": [["Bi", "4c", 0.0358, 0.25, 0.1834], ["In", "4c", 0.1755, 0.25, 0.856], ["S", "4c", 0.314, 0.25, 0.043]], "relaxed_in": "r²SCAN+rVV10", "starting_structure": "a guess, made by putting other elements into another crystal's structure, and relaxing or resizing it with learned potentials"}, "ground_state": {"method": "r²SCAN+rVV10", "program": "dft", "energy_above_hull_meV_per_atom": 0, "magnetic_order": "none"}, "notes_on_the_results": {"notes": ["Spin–orbit coupling takes much of HSE06's least direct gap, so this spectrum, which lacks it, may be far from the real one.", "Every transition is moved up by 0.20 eV, which makes the least direct gap 1.29 eV, as in HSE06. The band gap in HSE06 is 1.02 eV, and without phonons nothing is absorbed between the two.", "The transition across r²SCAN+rVV10's least direct gap, at a point near k = (0, 0, 0.21), is allowed: its Kane energy 2|p|²/m is 2.58 eV, as a mean over polarisations (0.00 along a, 7.7 along b and 0.00 along c). That is summed over the 2 transitions within about 0.03 eV of the lowest. Another strong transition lies only 0.09 eV higher, and isn't counted.", "Some polarisation reaches 1 per μm at 1.31 eV, and at 1.45 eV all of them do, a spread of 0.13 eV. By axis, it is first reached at 1.45 eV along a, 1.31 eV along b and 1.35 eV along c.", "Up to 8 eV, the mean ε₂, smoothed, has a peak of 16 at 3.2 eV.", "Light of 589 nm lies above the direct gap, so the index there is the real part of a complex one, which we haven't tested and which can change fast with the wavelength. The mean index rises by 0.2012 from 656 to 486 nm, for an Abbe number of 15.2, which doesn't count, since the crystal absorbs at or near those wavelengths.", "Sunlight (AM1.5G) offers 47.1 mA/cm² above the band gap of 1.02 eV, of which a film 500 nm thick on a mirror, with no reflection at its front, absorbs 34.8 by direct transitions. With only the radiative loss of a perfect absorber with that gap, a film's efficiency would be 23.1%.", "Spin–orbit coupling, which is left out, narrows the least direct gap by 0.58 eV, and may move the onsets by as much. A solar cell's efficiency could be far from this one.", "The remaining notes are on the crystal's structure and ground state.", "Learned potentials relaxed some other structures of this formula and put them higher, and DFT didn't calculate them, so one may still be lower."]}, "run_times": {"this_property": ["HSE06 single point with band energies (12 atoms, 50 k-points, bands at 4 k-points): 34 s on 16 vCPUs (AMD EPYC).", "r²SCAN+rVV10 single point with independent-particle optics, 2 runs (12 atoms, 96 k-points): 40 s (1 k-point for the optics, 20 empty bands) and 10 min (62 empty bands) on 4 vCPUs (AMD EPYC).", "Together these used 52 vCPU-minutes."]}}